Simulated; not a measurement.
{"formula": "GeO2", "space_group": "P4_2/mnm", "property": "a dopant's or impurity's charge states, levels and formation energy", "of": {"defect": "interstitial Ag"}, "series": ["Guests between the atoms in GeO2 (P4_2/mnm)", "Ag between the atoms in different crystals"], "results": {"r²SCAN": {"method": {"name": "r²SCAN supercell at one k-point, searched from several starting structures in PBEsol, corrected for its size, and set against HSE06's band edges, with the energies of the states that are stable or nearly so from a larger supercell of 234 atoms", "program": "VASP 6.6.1 for the supercells and the alignment of the band edges, and our DFT code for the host's permittivities, gap in HSE06 and competing phases, with our own scripts for the search, the relaxations and the size correction", "known_error": "As it's run here, against 10 measured levels of interstitials (all in Si or Ge), this method was 0.08 eV off on average, or 7% of the gap (18% at worst), where guessing mid-gap is 27% off. Any that it didn't find in the gap (2) count as at its edge. That passed our mark. As it's run here, against 33 measured levels of 4d and 5d metals on a site (21 in Si or Ge), this method was 0.18 eV off on average, or 14% of the gap (35% at worst), and mostly too high, where guessing mid-gap is 26% off. Any that it didn't find in the gap (5) count as at its edge. That passed our mark. The tests of the method as it's run here weren't blind: the calculation, and our rules for which values count, were refined after results on those cases had been seen, though nothing was fitted to them. Formation energies were checked only for 8 interstitial 3d metals in Si, and were 0.43 eV (16%) from measured ones on average, and mostly too low.", "formation_energies": "They are VASP's, all lowered by 0.30 eV, which is our DFT code's difference from it on single points at a charge of +1, each with its own elements. That is because VASP's PAW files here are lighter. At a charge of +3 the shifted energy still lies about 0.14 eV above our DFT code's. The codes' difference can change with the guest's valence and bonds, so at another charge most of that shift may not apply."}, "values": {"host_band_gap_in_HSE06_eV": 3.76, "stable_charges": [3, 2, 1, 0], "further_charges_may_be_stable": true, "transition_levels": [{"charges": "+3/+2", "above_valence_band_eV": 0.88, "below_conduction_band_eV": 2.88}, {"charges": "+2/+1", "above_valence_band_eV": 1.72, "below_conduction_band_eV": 2.04}, {"charges": "+1/0", "rests_on": "a hydrogen-like model with r²SCAN's band mass", "above_valence_band_eV": 3.73, "below_conduction_band_eV": 0.02, "kind": "shallow donor"}], "formation_energy_with_fermi_level_at_valence_band_top_eV": {"+3": 2.17, "+2": 3.05, "+1": 4.76, "0": 8.5}, "formation_energy_with_fermi_level_in_mid_gap_eV": 6.64, "growth_for_these_energies": {"favours_the_defect": "most", "chemical_potentials_from_elements_at_0_K_eV": {"Ag": 0.0}, "in_equilibrium_with": ["elemental Ag"]}, "unpaired_electrons": {"+3": 0, "+2": 1, "+1": 0}, "capture_of_a_carrier": {"charge_before": 2, "captures": "electron", "zero_phonon_line_eV": 2.04, "relaxation_energy_eV": 1.27, "mean_phonon_energy_meV": null, "huang_rhys_factor": null, "classical_barrier_to_nonradiative_capture_eV": null, "emission_peak_if_radiative_eV": 0.77, "emission_width_at_300_K_eV": null}}, "bader_charges": {"method": "Bader's partition of r²SCAN's density in our DFT code, on VASP's structures and spins, in units of e. They are usually much smaller than formal charges.", "by_the_cell's_charge": {"+3": {"guest": 1.16, "nearest_neighbours": [{"element": "O", "count": 6, "mean_charge": -1.16, "in_the_perfect_crystal": -1.3}]}, "+2": {"guest": 0.92, "nearest_neighbours": [{"element": "O", "count": 6, "mean_charge": -1.21, "in_the_perfect_crystal": -1.3}]}, "+1": {"guest": 0.57, "nearest_neighbours": [{"element": "Ge", "count": 4, "mean_charge": 2.53, "in_the_perfect_crystal": 2.61}, {"element": "O", "count": 4, "mean_charge": -1.23, "in_the_perfect_crystal": -1.3}]}}}, "second_code": {"method": "Our DFT code repeated the stable states in r²SCAN as single points on VASP's structures and spins, with its own PAW files and its own energies of the elements. It then searched each for a lower electronic state, with the spin free and the atoms held. The structures, the band edges, any change in a larger supercell and any hydrogen-like estimate are taken from the first calculation, so those aren't checked.", "levels_above_valence_band": {"(+3/+2)": {"VASP_eV": 0.88, "dft_eV": 0.96, "difference_as_percent_of_the_gap": 2.1}, "(+2/+1)": {"VASP_eV": 1.72, "dft_eV": 1.78, "difference_as_percent_of_the_gap": 1.8}}, "formation_energy_from_the_elements_in_mid_gap": {"VASP_eV": 6.95, "dft_eV": 6.64, "difference_as_percent": -4.4}, "search_by_charge": {"+3": "It found no state more than 0.05 eV lower.", "+2": "It found no state more than 0.05 eV lower.", "+1": "It found no state more than 0.05 eV lower."}}, "g0w0": {"method": "Our DFT code ran G₀W₀ from r²SCAN, without spin–orbit coupling, on the host's own cell, with a k-mesh of 5×3×3, and on the defect's closed shells, with the supercell's 96 sites and one k-point. A closed shell's quasiparticle gives the level with the atoms held, and our own code corrects that for the cell's size, taking its charge as a point. VASP's energy of the relaxation that follows is added where an electron leaves, and subtracted where one arrives. A level that takes several electrons at once is the mean of its steps. These levels weren't converged in the cell's size or checked against measurements, and a d or f level can depend strongly on the functional from which G₀W₀ starts.", "host's_gap_eV": 4.47, "levels": {"(+3/+2)": {"r²SCAN's_level_as_percent_of_HSE06's_gap": 23, "G₀W₀'s_level_above_its_valence_band_eV": 0.76, "as_percent_of_its_gap": 17, "steps": [{"from_charge": 3, "to_charge": 2, "G₀W₀'s_level_with_the_atoms_held_eV": 1.67, "r²SCAN's_relaxation_energy_eV": 0.9, "change_in_a_larger_supercell_eV": -0.01}]}, "(+2/+1)": {"r²SCAN's_level_as_percent_of_HSE06's_gap": 46, "G₀W₀'s_level_above_its_valence_band_eV": 1.67, "as_percent_of_its_gap": 37, "steps": [{"from_charge": 1, "to_charge": 2, "G₀W₀'s_level_with_the_atoms_held_eV": 0.55, "r²SCAN's_relaxation_energy_eV": 1.12, "change_in_a_larger_supercell_eV": 0.01}]}}}}, "HSE06": {"method": {"name": "HSE06 supercell at one k-point, with the atoms relaxed from where r²SCAN left them after a search in PBEsol, and corrected for its size, with r²SCAN's changes of energy in a larger supercell of 234 atoms", "program": "Our DFT code, after the semilocal runs in VASP 6.6.1, with our own scripts for the search, the relaxations and the size correction", "known_error": "As it's run here, against 9 measured levels of interstitials (all in Si or Ge), this method was 0.13 eV off on average, or 12% of the gap (28% at worst), where guessing mid-gap is 26% off. Any that it didn't find in the gap (2) count as at its edge. That missed our pass mark, since it lacked over a fifth of the levels. It gave no value for 1 more. As it's run here, against 33 measured levels of 4d and 5d metals on a site (21 in Si or Ge), this method was 0.12 eV off on average, or 10% of the gap (32% at worst), and mostly too high, where guessing mid-gap is 26% off. Any that it didn't find in the gap (6) count as at its edge. That passed our mark. The tests of the method as it's run here weren't blind: the calculation, and our rules for which values count, were refined after results on those cases had been seen, though nothing was fitted to them."}, "values": {"host_band_gap_eV": 3.78, "stable_charges": [3, 2, 1, 0], "further_charges_may_be_stable": true, "transition_levels": [{"charges": "+3/+2", "above_valence_band_eV": 0.66, "below_conduction_band_eV": 3.11}, {"charges": "+2/+1", "above_valence_band_eV": 1.65, "below_conduction_band_eV": 2.13}, {"charges": "+1/0", "rests_on": "a hydrogen-like model with r²SCAN's band mass", "above_valence_band_eV": 3.75, "below_conduction_band_eV": 0.02, "kind": "shallow donor"}], "capture_of_a_carrier": {"charge_before": 2, "captures": "electron", "zero_phonon_line_eV": 2.13, "relaxation_energy_eV": 1.27, "mean_phonon_energy_meV": null, "huang_rhys_factor": null, "classical_barrier_to_nonradiative_capture_eV": null, "emission_peak_if_radiative_eV": 0.86, "emission_width_at_300_K_eV": null}}}, "DD-RSH-CAM": {"method": {"name": "DD-RSH-CAM supercell at one k-point, with the atoms relaxed from where r²SCAN left them after a search in PBEsol, and corrected for its size, with r²SCAN's changes of energy in a larger supercell of 234 atoms", "program": "Our DFT code, after the semilocal runs in VASP 6.6.1, with our own scripts for the search, the relaxations and the size correction", "known_error": "As it's run here, against 9 measured levels of interstitials (all in Si or Ge), this method was 0.23 eV off on average, or 20% of the gap (54% at worst), and mostly too high, where guessing mid-gap is 26% off. Any that it didn't find in the gap (2) count as at its edge. That missed our pass mark, since it lacked over a fifth of the levels. It gave no value for 1 more. As it's run here, against 31 measured levels of 4d and 5d metals on a site (21 in Si or Ge), this method was 0.17 eV off on average, or 13% of the gap (32% at worst), and mostly too high, where guessing mid-gap is 25% off. Any that it didn't find in the gap (6) count as at its edge. That passed our mark. It gave no value for 2 more. The tests of the method as it's run here weren't blind: the calculation, and our rules for which values count, were refined after results on those cases had been seen, though nothing was fitted to them."}, "values": {"host_band_gap_eV": 5.19, "stable_charges": [3, 2, 1, 0], "further_charges_may_be_stable": true, "transition_levels": [{"charges": "+3/+2", "above_valence_band_eV": 1.31, "below_conduction_band_eV": 3.89}, {"charges": "+2/+1", "above_valence_band_eV": 2.67, "below_conduction_band_eV": 2.52}, {"charges": "+1/0", "rests_on": "a hydrogen-like model with r²SCAN's band mass", "above_valence_band_eV": 5.17, "below_conduction_band_eV": 0.02, "kind": "shallow donor"}], "capture_of_a_carrier": {"charge_before": 1, "captures": "hole", "zero_phonon_line_eV": 2.67, "relaxation_energy_eV": 1.61, "mean_phonon_energy_meV": null, "huang_rhys_factor": null, "classical_barrier_to_nonradiative_capture_eV": null, "emission_peak_if_radiative_eV": 1.07, "emission_width_at_300_K_eV": null}}}}, "agreement": "The functionals r²SCAN, HSE06 and DD-RSH-CAM agree that this defect can turn positive (a donor level), and that it is stable at a charge of +3, +2, +1 and 0. A level counts here however deep it is, and needn't dope the crystal. Further charges may be stable in each. Of the levels that can be compared, (+3/+2) differs most: r²SCAN, HSE06 and DD-RSH-CAM put it 23%, 17% and 25% of the way up their gaps, and differ by 8% of the gap. These results aren't independent: the hybrids start from r²SCAN's structures and spins, or from each other's, and try no other charge, and r²SCAN takes HSE06's band edges.", "formation_energy_from_the_elements_in_mid_gap": {"about": "The guest comes from its element at 0 K, and any atom that it replaces returns to its own, so no compound limits their chemical potentials. The Fermi level is in the middle of HSE06's gap, and each method has its own lowest charge there. The elements have r²SCAN's structures and magnetic orders in each method, but for weak moments and moves worth under 0.05 eV, and any change that r²SCAN found in a larger supercell is added in each. Unless it's noted otherwise, the r²SCAN and rev-vdW-DF2 values are VASP's, shifted by our DFT code's difference from it on single points in r²SCAN. The HSE06 value comes from the same code and supercells as its levels, with no dispersion forces. The rev-vdW-DF2 value comes from single points in VASP on r²SCAN's structures and spins, at each charge within 0.5 eV of the lowest in r²SCAN. HSE06's and rev-vdW-DF2's formation energies haven't been checked against measurements. The shift of VASP's values is 0.30 eV downwards.", "r²SCAN": {"program": "VASP, shifted towards our DFT code", "charge": 1, "energy_eV": 6.64}, "HSE06": {"program": "our DFT code", "charge": 1, "energy_eV": 6.71, "by_charge_with_fermi_level_at_valence_band_top_eV": {"+3": 2.51, "+2": 3.18, "+1": 4.82}}, "rev-vdW-DF2": {"program": "VASP, shifted towards our DFT code", "charge": 1, "energy_eV": 6.46}, "agreement": {"on_the_sign": "they agree", "spread_eV": 0.25, "spread_as_percent_of_the_mean_size": 4}}, "explaining_quantities": {"about": "These are for the first supercell, and the charges that came out stable, except those whose energy is only an estimate. Each functional relaxes from the last one's structure, and stops once it's predicted to gain under 8 meV more (16 in r²SCAN, after its first step), so distances may be a few hundredths of an Å off its own minimum, or still the last one's. One k-point can split bonds that should be equal, by as much as 6% for a soft centre in a narrow gap, and so a splitting of that size doesn't show a real distortion. A guest's move off its site may be false too. Orbitals are Kohn–Sham ones at the supercell's one k-point, which misses the band edges, and count from that functional's own valence-band top with no correction for the cell's charge, so they aren't transition levels. The nearest atoms needn't all be bonded.", "host_band_edges_on_r²SCAN's_structure_with_the_mean_potentials_aligned": {"r²SCAN": {"valence_band_top_eV": 0.0, "conduction_band_bottom_eV": 2.48}, "HSE06": {"valence_band_top_eV": -0.94, "conduction_band_bottom_eV": 2.82}}, "host_static_permittivity_in_r²SCAN_principal_values": [10.5, 14.3, 14.3], "r²SCAN": {"moments_and_shares": "within VASP's atomic spheres", "by_charge": {"+3": {"nearest_atoms_Å": {"O": [1.88, 1.88, 2.18, 2.18, 2.18, 2.18]}, "largest_move_of_a_host_atom_Å": 0.37, "the_cell's_moment_μB": 0, "highest_filled_orbital": {"eV": -0.31, "percent_on_the_guest": 31}, "lowest_empty_orbital": {"eV": 0.72, "percent_on_the_guest": 42}}, "+2": {"nearest_atoms_Å": {"O": [1.96, 1.96, 2.23, 2.23, 2.23, 2.23]}, "largest_move_of_a_host_atom_Å": 0.36, "the_cell's_moment_μB": 1, "moment_on_the_guest_μB": 0.43, "highest_filled_orbital": {"eV": 0.61, "percent_on_the_guest": 41}, "lowest_empty_orbital": {"eV": 1.52, "percent_on_the_guest": 48}}, "+1": {"nearest_atoms_Å": {"O": [2.1, 2.1, 2.11, 2.11], "Ge": [2.51, 2.52, 2.52, 2.53]}, "largest_move_of_a_host_atom_Å": 0.38, "the_cell's_moment_μB": 0, "highest_filled_orbital": {"eV": 0.87, "percent_on_the_guest": 47}, "lowest_empty_orbital": {"eV": 3.34, "percent_on_the_guest": 1}}}}, "HSE06": {"moments_and_shares": "Hirshfeld's and Voronoi's, in our DFT code", "by_charge": {"+3": {"nearest_atoms_Å": {"O": [1.86, 1.87, 2.16, 2.16, 2.16, 2.16]}, "largest_move_of_a_host_atom_Å": 0.39, "the_cell's_moment_μB": 0, "highest_filled_orbital": {"eV": -0.19, "percent_on_the_guest": 25}, "lowest_empty_orbital": {"eV": 2.09, "percent_on_the_guest": 39}}, "+2": {"nearest_atoms_Å": {"O": [1.95, 1.96, 2.22, 2.22, 2.22, 2.22]}, "largest_move_of_a_host_atom_Å": 0.36, "the_cell's_moment_μB": 1, "moment_on_the_guest_μB": 0.48, "highest_filled_orbital": {"eV": 0.61, "percent_on_the_guest": 33}, "lowest_empty_orbital": {"eV": 2.93, "percent_on_the_guest": 46}}, "+1": {"nearest_atoms_Å": {"O": [2.1, 2.1, 2.11, 2.11], "Ge": [2.54, 2.54, 2.54, 2.55]}, "largest_move_of_a_host_atom_Å": 0.37, "the_cell's_moment_μB": 0, "highest_filled_orbital": {"eV": 0.99, "percent_on_the_guest": 40}, "lowest_empty_orbital": {"eV": 4.71, "percent_on_the_guest": 1}}}}, "DD-RSH-CAM": {"moments_and_shares": "Hirshfeld's and Voronoi's, in our DFT code", "by_charge": {"+3": {"nearest_atoms_Å": {"O": [1.85, 1.85, 2.16, 2.16, 2.16, 2.16]}, "largest_move_of_a_host_atom_Å": 0.42, "the_cell's_moment_μB": 0, "highest_filled_orbital": {"eV": -0.18, "percent_on_the_guest": 21}, "lowest_empty_orbital": {"eV": 3.54, "percent_on_the_guest": 42}}, "+2": {"nearest_atoms_Å": {"O": [1.95, 1.95, 2.22, 2.22, 2.22, 2.22]}, "largest_move_of_a_host_atom_Å": 0.38, "the_cell's_moment_μB": 1, "moment_on_the_guest_μB": 0.53, "highest_filled_orbital": {"eV": 0.5, "percent_on_the_guest": 29}, "lowest_empty_orbital": {"eV": 4.75, "percent_on_the_guest": 50}}, "+1": {"nearest_atoms_Å": {"O": [2.1, 2.1, 2.1, 2.1], "Ge": [2.57, 2.57, 2.57, 2.57]}, "largest_move_of_a_host_atom_Å": 0.37, "the_cell's_moment_μB": 0, "highest_filled_orbital": {"eV": 1.11, "percent_on_the_guest": 40}, "lowest_empty_orbital": {"eV": 6.26, "percent_on_the_guest": 1}}}}}, "structure": {"host": {"relaxed_in": "r²SCAN", "relaxed_by": "our DFT code", "cell": {"a": 4.412, "c": 2.87}, "sites": [["Ge", "2a", 0, 0, 0], ["O", "4f", 0.3061, 0.3061, 0]], "starting_structure": "a measured one from the Crystallography Open Database"}, "defect_in_r²SCAN": {"supercell_vectors_Å": [[0.0, 8.823, -5.74], [8.823, 0.0, -5.74], [-8.823, 0.0, -5.74]], "the_16_nearest_atoms_from_the_guest_by_charge_Å": {"+3": [["O", 1.01, -1.59, 0.0], ["O", -1.0, 1.59, 0.0], ["O", -1.42, -0.91, 1.39], ["O", -1.42, -0.91, -1.38], ["O", 1.42, 0.91, 1.39], ["O", 1.42, 0.91, -1.38], ["Ge", -2.57, -0.06, 0.0], ["Ge", 2.57, 0.06, 0.0], ["Ge", 0.0, -2.4, -1.49], ["Ge", 0.0, 2.4, -1.49], ["Ge", 0.0, -2.4, 1.49], ["Ge", 0.0, 2.4, 1.49], ["O", -0.86, -3.1, 0.0], ["O", 0.87, 3.1, 0.0], ["O", 0.83, -1.35, -2.82], ["O", -0.83, 1.35, -2.82]], "+2": [["O", -1.05, 1.65, 0.0], ["O", 1.05, -1.65, 0.0], ["O", -1.45, -0.94, -1.41], ["O", 1.44, 0.94, -1.41], ["O", -1.44, -0.94, 1.41], ["O", 1.44, 0.94, 1.41], ["Ge", -2.52, -0.06, 0.0], ["Ge", 2.52, 0.06, 0.0], ["Ge", 0.02, -2.37, -1.47], ["Ge", -0.01, 2.37, -1.47], ["Ge", 0.02, -2.37, 1.48], ["Ge", -0.01, 2.37, 1.48], ["O", 0.87, 3.11, 0.0], ["O", -0.87, -3.11, 0.0], ["O", -0.83, 1.34, -2.82], ["O", 0.84, -1.34, -2.82]], "+1": [["O", 1.64, 1.07, 0.77], ["O", -1.09, 1.62, -0.78], ["O", 1.08, -1.64, -0.77], ["O", -1.62, -1.1, 0.77], ["Ge", -0.04, 2.4, 0.74], ["Ge", -2.41, -0.05, -0.74], ["Ge", 2.41, 0.02, -0.73], ["Ge", 0.04, -2.42, 0.73], ["O", -0.85, 1.33, 2.11], ["O", 1.35, 0.84, -2.11], ["O", 0.85, -1.36, 2.11], ["O", -1.35, -0.87, -2.11], ["Ge", -0.03, 2.25, -2.17], ["Ge", 2.26, 0.01, 2.18], ["Ge", -2.26, -0.04, 2.18], ["Ge", 0.02, -2.27, -2.17]]}}}, "notes": {"on all the methods": ["Charges from +3 to −1 were calculated, in a supercell of 96 atoms whose images lie 10.5 Å apart. There, at one mean-value k-point, away from Γ, VASP relaxed 72 defect structures with PBEsol, and then, with r²SCAN, the best at each charge that the defect held. A relaxation stops, often at its first step in the second functional, once it is predicted to gain under 4 meV more in the first or 8 meV in the second (16 after its first step), and that gain is counted. One that runs out of steps may have up to 50 meV left. The size correction (after Kumagai and Oba) uses a static permittivity of 10.5 to 14.3 by axis. Of the structures in PBEsol, 48 began from random places, at charges of +3, +2 and +1. An earlier best structure at each such charge was also relaxed further in PBEsol, towards a tolerance of 0.2 meV. Where PBEsol left other forms near the best there, the lowest few were relaxed in r²SCAN too. Last, four in PBEsol began from the best structure of a nearby charge. That stage found no clearly lower state that is counted.", "No charge more positive than +3 was calculated, though it may reach one, so a level may be missing, and the formation energy too high.", "Only its likeliest places and some random ones were calculated, so a lower one may have been missed.", "A guest that takes a host atom's site, and leaves that atom between the others, can count as this defect too, but the search often misses such forms. The values aren't compared with those of the two as separate defects, which may cost less.", "Only the nearest neighbours are listed, so longer bonds may be left out.", "Every value leaves out spin–orbit coupling, which in r²SCAN hardly changes the host's gap.", "The host was relaxed with its symmetry kept. On a coarser k-mesh that both codes took, VASP's gap with the supercell's PAW files differs from our DFT code's in HSE06 by −0.042 eV (−1.1%), and in DD-RSH-CAM by −0.134 eV (−2.6%). The conduction-band bottom is set by our DFT code's gap, so depths below it from VASP's cells would change by as much against VASP's own.", "DD-RSH-CAM's share of exact exchange comes from the electronic permittivity in r²SCAN, and wasn't made self-consistent. Fitted to the screening in the random-phase approximation on r²SCAN's bands, its inverse range is 1.53 Å⁻¹.", "The search can still miss a lower structure. In 91 settled defects of a random sample, twelve further random starting structures at each charge that they held lowered the least energy at some Fermi level by over 0.1 eV in 11, in r²SCAN's first supercell. The median of those falls was 0.4 eV (17% of the gap), and the largest 1.9 eV. Counting unstable charges too, 27 of 424 states fell by over 0.1 eV. This record's search had one more round than was tested there, and how often that still misses a structure wasn't measured.", "To scale any error here, 0.1 eV is 2.7% of this crystal's gap in HSE06. The tests and other runs of ours that the methods' notes cite mostly used earlier builds of the programs."], "on r²SCAN": ["Aligned by the mean electrostatic potential, HSE06's valence-band top lies 0.94 eV below r²SCAN's, and its conduction-band bottom 0.34 eV above r²SCAN's, whose gap is 2.48 eV with the supercell's settings. Unless it is said below, a deep level stays put while those edges move, so its depth changes by that edge's shift.", "With r²SCAN, VASP also relaxed the states that are stable or nearly so in a larger supercell, of 234 atoms whose images lie 13.5 Å apart, and corrected them likewise. That changed their energies by −0.16 eV at +3, −0.17 eV at +2 and −0.17 eV at +1. The results include those changes, while the structures and the relaxation that follows a capture are the first cell's. Any other charge takes the change of the nearest one that was repeated. Counting from the valence-band top, the first cell alone gave (+3/+2) at 0.89 eV; (+2/+1) at 1.71 eV; (+1/0) shallow, about 0.022 eV from the conduction-band bottom by a hydrogen-like model. A still larger cell might move the formation energy by up to as much again, either way.", "The level (+1/0) is shallow: no deeper state of its electron was found by a search that began in PBEsol, and a hydrogen-like model with a calculated band mass of 0.27 free-electron masses binds it by roughly 0.022 eV.", "At a charge of +1, it has 4 O at 2.11 Å and 4 Ge at 2.52 Å. At a charge of +2, with one unpaired electron and 43% of the atoms' spin on one Ag, it has 6 O at 1.96 to 2.23 Å. At a charge of +3, it has 6 O at 1.88 to 2.18 Å.", "At a charge of +2 the defect can capture an electron from the conduction-band bottom, which frees 2.04 eV. The atoms then move, by 7.9 amu^½ Å in mass-weighted distance, and give 1.27 eV to phonons, so the emission peaks at 0.77 eV. Of that relaxation, 0.33 eV is the correction for the cell's size, mostly for the ions' polarisation beyond it. The motion and its forces are only those within the cell. Any error in HSE06's gap passes into these energies. So this capture's relaxation probably includes a step from one well to another, which one pair of parabolas doesn't describe, and no phonon energy, Huang–Rhys factor, barrier or width is given. This isn't the light of a transition within Ag's own d or f shells, which wasn't calculated. In our tests of an earlier version of this method in GaN, emission peaks were 0.15 to 0.9 eV too low, or 4 to 26% of its gap.", "Where Ag has a partly filled d or f shell, its levels are less sure, since r²SCAN misplaces such a shell. No search was made for a distortion that traps its electron on the host's atoms, and one so light is taken to stay free.", "With the Fermi level at the valence-band top, the formation energy is 14.24 eV at a charge of −1. By these runs that charge is never stable, and in a larger cell the defect may not keep it.", "The size correction reaches 2.1 eV in the first supercell, so the energy at a charge of +3 is less sure. The level (+3/+2) lies inside r²SCAN's own valence band, and would leave the gap if it moved with that edge to HSE06's. HSE06 often makes so wide a gap too narrow, by a few tenths of an eV or, in the widest, by over 2 eV, so levels may lie further from one edge or both than is given, and one just inside the true gap may be missed. The edges' error also passes into the formation energies of charged states, and of those with a shallow or localised carrier.", "The chemical potentials rest on energies at 0 K in r²SCAN, by our DFT code, of the elements, the host and any competing phases, each relaxed within its symmetry and searched for lower magnetic states in small cells. Those phases were picked from lists of known and predicted crystals by earlier calculations and learned potentials' estimates, so one may have been missed. Unmeasured cells that seem to be only the host with a little of the guest weren't counted."], "on HSE06": ["Our DFT code then relaxed the perfect cell and five of the defect's structures in HSE06, on the same lattice. The perfect cell's atoms moved by up to 0.01 Å, which gained 0.04 eV, and the defect's structures were given the same moves beforehand. The valence-band top and the gap of 3.78 eV are HSE06's by our DFT code for the crystal's own cell, whose atoms were relaxed likewise, but on a k-mesh and with its symmetry kept. That widened the gap by 0.02 eV.", "At each structure's end our DFT code searched for a lower electronic state, with the net spin free. The atoms were held in that search, so it can miss a state that is lower only once they have moved. For the states that count it found none more than 0.03 eV lower.", "With r²SCAN, VASP also relaxed the states that are stable or nearly so in a larger supercell, of 234 atoms whose images lie 13.5 Å apart, and corrected them likewise. That changed their energies by −0.16 eV at +3, −0.17 eV at +2 and −0.17 eV at +1. HSE06 wasn't run in that cell, and its energies at those charges are given the same changes. Any other charge takes the change of the nearest one that was repeated.", "As the Fermi level rises through the gap, the defect's charge goes from +3 to +2, then +1, then 0. (+3/+2) lies 0.66 eV above the valence-band top and 3.11 eV below the conduction-band bottom. (+2/+1) lies 1.65 eV above the valence-band top and 2.13 eV below the conduction-band bottom. (+1/0) is shallow: no deeper state of its electron was found, and a hydrogen-like model with a calculated band mass of 0.27 free-electron masses binds it by roughly 0.022 eV. No negative state was found to be stable in the gap.", "Counting from the valence-band top, the study from r²SCAN's energies, in HSE06's gap of 3.76 eV on r²SCAN's structure, has (+3/+2) at 0.88 eV; (+2/+1) at 1.71 eV; (+1/0) shallow, about 0.022 eV from the conduction-band bottom by a hydrogen-like model.", "At a charge of +1, it has 4 O at 2.10 Å and 4 Ge at 2.54 Å. At a charge of +2, with one unpaired electron and 47% of the atoms' spin on one Ag, it has 6 O at 1.95 to 2.22 Å. At a charge of +3, it has 6 O at 1.86 to 2.16 Å.", "The defect's own relaxation in HSE06 gained 0.08 eV at +3, 0.08 eV at +2, 0.08 eV at +1, 0.09 eV at 0 and 0.25 eV at −1.", "At a charge of +2 the defect can capture an electron from the conduction-band bottom, which frees 2.13 eV. The atoms then move, by 8.0 amu^½ Å in mass-weighted distance, and give 1.27 eV to phonons, so the emission peaks at 0.86 eV. Of that relaxation, 0.33 eV is the correction for the cell's size, mostly for the ions' polarisation beyond it. The motion and its forces are only those within the cell. Any error in HSE06's gap passes into these energies. So this capture's relaxation probably includes a step from one well to another, which one pair of parabolas doesn't describe, and no phonon energy, Huang–Rhys factor, barrier or width is given. This isn't the light of a transition within Ag's own d or f shells, which wasn't calculated. This hybrid's light, as it's calculated here, wasn't checked against measurement.", "Where Ag has a partly filled d or f shell, its levels are less sure, since its starting structures and spins come from semilocal functionals, and a hybrid too can misplace such a shell. No search was made for a distortion that traps its electron on the host's atoms, and one so light is taken to stay free.", "A shallow level's depth isn't the hybrid's own, since the model takes the mass and permittivity that the study in r²SCAN used. HSE06 often makes so wide a gap too narrow, by a few tenths of an eV or, in the widest, by over 2 eV, so levels may lie further from one edge or both than is given, and one just inside the true gap may be missed."], "on DD-RSH-CAM": ["Our DFT code then relaxed the perfect cell and five of the defect's structures in DD-RSH-CAM, on the same lattice. The perfect cell's atoms moved by up to 0.01 Å, which gained 0.12 eV, and the defect's structures were given the same moves beforehand. The valence-band top and the gap of 5.19 eV are DD-RSH-CAM's by our DFT code for the crystal's own cell, whose atoms were relaxed likewise, but on a k-mesh and with its symmetry kept. That widened the gap by 0.04 eV. DD-RSH-CAM's share of exact exchange falls from 100% at short range to 25% at long range, which is the inverse of the crystal's electronic permittivity, and is half way between at 0.3 Å.", "At each structure's end our DFT code searched for a lower electronic state, with the net spin free. The atoms were held in that search, so it can miss a state that is lower only once they have moved. For the states that count it found none more than 0.03 eV lower.", "With r²SCAN, VASP also relaxed the states that are stable or nearly so in a larger supercell, of 234 atoms whose images lie 13.5 Å apart, and corrected them likewise. That changed their energies by −0.16 eV at +3, −0.17 eV at +2 and −0.17 eV at +1. DD-RSH-CAM wasn't run in that cell, and its energies at those charges are given the same changes. Any other charge takes the change of the nearest one that was repeated.", "As the Fermi level rises through the gap, the defect's charge goes from +3 to +2, then +1, then 0. (+3/+2) lies 1.31 eV above the valence-band top and 3.89 eV below the conduction-band bottom. (+2/+1) lies 2.67 eV above the valence-band top and 2.52 eV below the conduction-band bottom. (+1/0) is shallow: no deeper state of its electron was found, and a hydrogen-like model with a calculated band mass of 0.27 free-electron masses binds it by roughly 0.022 eV. No negative state was found to be stable in the gap (though the crossing (+1/−1) lies only 0.36 eV inside the conduction band).", "Counting from the valence-band top, the study from r²SCAN's energies, in HSE06's gap of 3.8 eV, has (+3/+2) at 0.88 eV; (+2/+1) at 1.71 eV; (+1/0) shallow, about 0.022 eV from the conduction-band bottom by a hydrogen-like model. That puts (+3/+2) 2.88 eV and (+2/+1) 2.04 eV below HSE06's conduction-band bottom.", "At a charge of +1, it has 4 O at 2.10 Å. At a charge of +2, with one unpaired electron and 50% of the atoms' spin on one Ag, it has 6 O at 1.95 to 2.22 Å. At a charge of +3, it has 6 O at 1.85 to 2.16 Å.", "The defect's own relaxation in DD-RSH-CAM gained 0.22 eV at +3, 0.22 eV at +2, 0.21 eV at +1, 0.23 eV at 0 and 0.51 eV at −1.", "At a charge of +1 the defect can capture a hole from the valence-band top, which frees 2.67 eV. The atoms then move, by 8.0 amu^½ Å in mass-weighted distance, and give 1.61 eV to phonons, so the emission peaks at 1.07 eV. Of that relaxation, 0.42 eV is the correction for the cell's size, mostly for the ions' polarisation beyond it. The motion and its forces are only those within the cell. Any error in DD-RSH-CAM's gap passes into these energies. So this capture's relaxation probably includes a step from one well to another, which one pair of parabolas doesn't describe, and no phonon energy, Huang–Rhys factor, barrier or width is given. This isn't the light of a transition within Ag's own d or f shells, which wasn't calculated. This hybrid's light, as it's calculated here, wasn't checked against measurement.", "Where Ag has a partly filled d or f shell, its levels are less sure, since its starting structures and spins come from semilocal functionals, and a hybrid too can misplace such a shell. No search was made for a distortion that traps its electron on the host's atoms, and one so light is taken to stay free.", "A shallow level's depth isn't the hybrid's own, since the model takes the mass and permittivity that the study in r²SCAN used. In our tests on oxides of Zn, Cd or main-group metals, DD-RSH-CAM's gap was usually wider than the measured one, in nine of them by 0.7 eV on average. So this gap may be too wide, and levels may lie nearer one edge or both than is given."]}, "run_times": ["HSE06 single point, with a search for lower states, in our DFT code, 2 runs (96 to 97 atoms): 152 to 311 s each on 8 vCPUs (AMD EPYC).", "HSE06 relaxation, with a search for lower states, in our DFT code, 7 runs (96 to 97 atoms): 208 to 4,103 s each on 8 vCPUs (AMD EPYC, Intel Xeon).", "HSE06 band edges of the host in our DFT code (6 atoms): 5 s on 16 vCPUs (AMD EPYC).", "HSE06 relaxation of the host's own cell in our DFT code (6 atoms): 18 s on 8 vCPUs (AMD EPYC).", "HSE06 band edges of the host in our DFT code (6 atoms): 11 s on 8 vCPUs (AMD EPYC).", "DD-RSH-CAM single point, with a search for lower states, in our DFT code, 2 runs (96 to 97 atoms): 430 to 1,307 s each on 8 vCPUs (AMD EPYC, Intel Xeon).", "DD-RSH-CAM relaxation, with a search for lower states, in our DFT code, 6 runs (96 to 97 atoms): 293 to 4,002 s each on 8 vCPUs (AMD EPYC, Intel Xeon).", "DD-RSH-CAM band edges of the host in our DFT code (6 atoms): 8 s on 16 vCPUs (AMD EPYC).", "DD-RSH-CAM relaxation of the host's own cell in our DFT code (6 atoms): 23 s on 8 vCPUs (AMD EPYC).", "DD-RSH-CAM band edges of the host in our DFT code (6 atoms): 26 s on 8 vCPUs (AMD EPYC).", "HSE06 single point of a reference in our DFT code (1 atoms): 16 s on 8 vCPUs (AMD EPYC).", "r²SCAN single point, with a search for lower states, in our DFT code, 4 runs (96 to 97 atoms): 49 to 161 s each on 8 vCPUs (AMD EPYC, Intel Xeon).", "r²SCAN single point of a reference in our DFT code (1 atoms): 4 s on 8 vCPUs (AMD EPYC).", "G₀W₀ of the host in our DFT code (6 atoms): 15 s on 16 vCPUs (Intel Xeon).", "G₀W₀ of a doped supercell in our DFT code, 2 runs (97 atoms): 84 to 88 s each on 16 vCPUs (AMD EPYC)."]}